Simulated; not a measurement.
{"formula": "Mn4PuS8", "space_group": "R-3m", "property": "relaxed structure and formation energy", "method": {"name": "r²SCAN", "program": "dft", "known_error": "On compounds of Pa to Cm in our tests, with or without rVV10, it missed over 50 measured formation enthalpies by 0.07 to 0.08 eV per atom and 147 volumes by 2.2% on average."}, "notes": ["A learned potential took the relaxation's first steps, and DFT finished it. No distortion of lower symmetry was looked for, except any that an order of spins or orbitals brings, so the crystal may be unstable against one.", "The values with spin–orbit coupling rest on a further run, with no atom moved and the spins started along c. All the others leave it out. With Pa to Cm we haven't tested the coupling's effect on the formation energy against measurement, and it can differ much between functionals and between programs.", "The hull is built from a list of measured and predicted phases of these elements, in the same method. Most of those were relaxed by a learned potential and then loosely by DFT, which in a few left the potential's cell as it was.", "In our tests the cohesive energies of 22 transition metals missed by 0.4 eV per atom on average, and a compound carries its elements' errors in proportion.", "In our tests the cohesive energies of Th to Cm missed by up to 1 eV per atom.", "The density takes Pu's mass number as 244.", "The states at the Fermi level are averaged over about 0.1 eV.", "A label such as Mn1 counts that element's sites, in the structure's order.", "Our list of phases has no other structure of this formula, so none was compared.", "A partly filled 5f shell has several states in r²SCAN, and a calculation can end in one that is up to 0.1 eV per atom above the lowest, with another gap and another ranking of the magnetic orders.", "The moments on plutonium are the spins alone, without the orbital moment, which opposes the spin and is usually as large or larger. The real moments on plutonium, and their order, may be quite different, or they may vanish. With five 5f electrons plutonium's real moment is about 1 μB at most, and with six it is zero, so a larger spin here doesn't mean a larger real moment.", "Plutonium has no stable isotope, so this crystal is radioactive.", "r²SCAN puts the filled 5f levels of plutonium too high and the empty ones too low, which can close a gap, and then makes its magnetic order unreliable.", "Without a U, r²SCAN can turn an insulating sulfide or selenide with moments into a metal, as r²SCAN did GaV₄S₈ in our tests, though most such metals had no gap in HSE06 either.", "r²SCAN can give a metal moments that are too large, or that the real one lacks, and can choose the wrong order."], "caution": "Some of these results are doubtful; see the notes after them.", "structure": {"cell": {"a": 7.021, "c": 19.67}, "sites": [["Mn", "3a", 0, 0, 0], ["Mn", "9e", 0.5, 0, 0], ["Pu", "3b", 0, 0, 0.5], ["S", "6c", 0, 0, 0.2683], ["S", "18h", 0.1625, 0.8375, 0.5975]], "relaxed_in": "r²SCAN", "before_relaxation": {"source": "a calculated one from the Alexandria database", "left_out_as_compressed": true, "compared_with": "the relaxed cell, which is over 3% larger"}}, "values": {"formation_energy_eV_per_atom": -1.077, "energy_above_hull_meV_per_atom": 53, "cohesive_energy_eV_per_atom": 4.14, "band_gap_eV": 0.0, "states_at_fermi_level_per_eV_per_atom": 0.46, "unenhanced_sommerfeld_coefficient_mJ_per_K2_per_mol_of_atoms": 1.08, "density_g_per_cm3": 4.27, "volume_Å3_per_atom": 21.53, "magnetic_order": "ferromagnetic", "kind_of_order_is_decided_in_this_method": false, "net_moment_μB_per_formula_unit": 20.0, "formation_energy_with_spin_orbit_eV_per_atom": -1.072, "band_gap_with_spin_orbit_eV": 0.0, "states_at_fermi_level_with_spin_orbit_per_eV_per_atom": 0.51, "dimensions_of_bonding": 3, "is_polar": false, "nearest_neighbours_Å": {"Mn–S": 2.4, "Pu–S": 2.75}, "neighbours": {"Mn1": "6 S at 2.48 Å [MnS₆ octahedron]", "Mn2": "6 S (2 at 2.40 and 4 at 2.42 Å) [MnS₆ octahedron, angles 86 to 94°]", "Pu": "6 S at 2.75 Å [PuS₆ octahedron, angles 77 to 103°]", "S1": "3 Mn at 2.40 Å", "S2": "3 Mn (2 at 2.42 and 1 at 2.48 Å) and 1 Pu at 2.75 Å"}, "shortest_distances_of_other_pairs_Å": {"Mn–Mn": 3.51, "Mn–Pu": 3.85}, "lowest_mixture_of_other_formulas": [{"formula": "MnS2", "space_group": "P-3m1", "share_of_atoms": 0.538, "formation_energy_eV_per_atom": -0.782, "structure_is_by_analogy": true}, {"formula": "MnS", "space_group": "F-43m", "share_of_atoms": 0.256, "formation_energy_eV_per_atom": -1.12, "structure_is_from": "the Materials Project"}, {"formula": "Pu3S5", "space_group": "Pnma", "share_of_atoms": 0.205, "formation_energy_eV_per_atom": -2.052, "structure_is_by_analogy": true}], "energy_above_that_mixture_meV_per_atom": 53}, "notes_on_the_results": {"notes": ["Through its 6 S, Mn1 shares edges with 6 Mn, and corners with 6 Pu. Through its 6 S, Mn2 shares edges with 6 Mn and 2 Pu. Through its 6 S, Pu shares edges with 6 Mn, and corners with 6 Mn.", "The formation energy is relative to antiferromagnetic δ-Mn (lower in r²SCAN than its usual form), distorted δ-Pu (not its usual form, antiferromagnetic in r²SCAN, unlike the real metal) and orthorhombic S₈.", "The MnS in the mixture lies 45 meV per atom below its usual form, which is in space group Fm-3m (COD 9008675).", "The magnetic order is undecided, since the lowest states are too close to rank with confidence."]}, "run_times": {"relaxation_and_ground_state": ["The learned potential PET-OMat, first guess at the structure, which DFT may not use (13 atoms): 12 s on 4 vCPUs (AMD EPYC).", "r²SCAN single point, 6 runs (13 atoms, spin-polarised): from 43 s to 79 s (both of those: 5×5×5 k-mesh, light settings) on 4 vCPUs (Intel Xeon), summing to 5.8 min.", "r²SCAN single point, 8 runs (spin-polarised): from 14 s (13 atoms, 5×5×5 k-mesh, light settings) to 1.8 min (13 atoms, 336 k-points) on 16 vCPUs, summing to 5.2 min.", "r²SCAN relaxation, 3 runs (13 atoms, spin-polarised): from 2.1 min (162 k-points, 10 steps) to 6.6 min (336 k-points, 6 steps) on 16 vCPUs, summing to 11 min.", "r²SCAN single point with band energies, 2 runs (13 atoms, 7×7×7 k-mesh, spin-polarised): 54 s (bands at 6 k-points) and 56 s (bands at 94 k-points) on 16 vCPUs (Intel Xeon).", "r²SCAN single point with density of states (13 atoms, 4×4×4 k-mesh, 8×8×8 k-mesh for the density of states, spin-polarised): 22 s on 16 vCPUs (Intel Xeon).", "r²SCAN+SOC single point with density of states (13 atoms, 4×4×4 k-mesh, 8×8×8 k-mesh for the density of states): 1.9 min on 16 vCPUs (Intel Xeon).", "Together these used 5.8 vCPU-hours."]}}